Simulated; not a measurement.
{"formula": "CaSn3Te4", "space_group": "Cmmm", "property": "band gap", "method": {"name": "HSE06, without phonons or spin–orbit coupling, but for the values that name the coupling", "program": "dft"}, "notes": ["The change that spin–orbit coupling makes to the gap is from HSE06 made self-consistent with it.", "The gap with the coupling is the one to compare with measurement.", "In our tests on 16 gaps under 4 eV, HSE06 with the coupling was 0.2 eV narrower than measured on average, and it can be 1 eV narrower in an ionic crystal.", "Coordinates of k are in the reciprocal axes of the conventional cell."], "caution": "Some of these results are doubtful; see the notes after them.", "values": {"band_gap_eV": 0.38, "gap_type": "indirect", "valence_top_at": "Γ", "conduction_bottom_at": "zone-boundary point k = (0, 1, 0.5)", "least_direct_gap_eV": 0.42, "least_direct_gap_at": "Γ", "band_gap_with_spin_orbit_eV": 0.14, "gap_type_with_spin_orbit": "indirect, but nearly direct", "least_direct_gap_with_spin_orbit_eV": 0.16}, "structure": {"cell": {"a": 9.003, "b": 12.719, "c": 4.484}, "sites": [["Ca", "2a", 0, 0, 0], ["Sn", "2b", 0.5, 0, 0], ["Sn", "4f", 0.25, 0.25, 0.5], ["Te", "4h", 0.2488, 0, 0.5], ["Te", "4i", 0, 0.2494, 0]], "relaxed_in": "r²SCAN+rVV10", "starting_structure": "a calculated one from the Alexandria database"}, "ground_state": {"method": "r²SCAN+rVV10", "program": "dft", "energy_above_hull_meV_per_atom": 30, "band_gap_eV": 0.25, "band_gap_with_spin_orbit_eV": 0.0, "magnetic_order": "none"}, "notes_on_the_results": {"notes": ["In so narrow a gap the coupling may have inverted the bands, which this calculation doesn't check."], "on_the_method": {"known_error": "In our tests on 27 semiconductors to which it gave under 1 eV, HSE06 missed the measured gap by 0.2 eV on average."}}, "run_times": {"this_property": ["HSE06 single point with band energies, 6 runs (8 atoms): from 18 s (24 k-points, bands at 3 k-points) to 32 s (45 k-points, bands at 5 k-points) on 16 vCPUs, summing to 2.5 min.", "HSE06+SOC single point with band energies, 4 runs (8 atoms, 45 k-points): from 96 s (bands at 1 k-point) to 2.5 min (bands at 5 k-points) on 32 vCPUs (AMD EPYC), summing to 8.1 min.", "Together these used 5.0 vCPU-hours."]}}